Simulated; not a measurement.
{"formula": "GaCrF3", "space_group": "P-1", "property": "Bader charges", "method": {"name": "r²SCAN+U+rVV10 (U = 1 eV on Cr), with Bader's analysis of the density", "program": "our DFT code", "known_error": "In our tests on over 100 crystals, our DFT code's and VASP's mean charges of an element differed by 0.01 e in the median, and by about 0.3 e at most, in perchlorates, where our DFT code's match a calculation with all the electrons."}, "notes": ["A Bader charge is not an oxidation state: in a salt it's usually smaller, and in an alloy it also counts how the atoms share the space.", "Our own script averages the atoms' charges, and gives any maximum of the density on a bond between two like atoms of a non-metal or metalloid to those atoms.", "The remaining notes are on the crystal's structure and ground state.", "In our tests on five chlorides and bromides, the gap in r²SCAN with a U was up to 1.5 eV too narrow. We have tested no fluoride, whose gap may be several eV too narrow.", "r²SCAN+U+rVV10 can choose the wrong magnetic order, or give one to a crystal that really has none."], "caution": "The crystal's structure or ground state is in some doubt; see the notes after the results.", "values": {"mean_charges_e": {"Ga": 0.85, "Cr": 1.51, "F": -0.79}, "mean_basin_volumes_Å3": {"Ga": 22.5, "Cr": 10.9, "F": 13.6}}, "structure": {"cell": {"a": 4.451, "b": 5.165, "c": 7.376, "alpha": 97.05, "beta": 103.78, "gamma": 111.83}, "sites": [["Ga", "2i", 0.1889, 0.1917, 0.3938], ["Cr", "2i", 0.3332, 0.6957, 0.0425], ["F", "2i", 0.2995, 0.8808, 0.2783], ["F", "2i", 0.1637, 0.9183, 0.883], ["F", "2i", 0.543, 0.465, 0.1711]], "relaxed_in": "r²SCAN+U+rVV10 (U = 1 eV on Cr)", "starting_structure": "a calculated one from the Alexandria database"}, "ground_state": {"method": "r²SCAN+U+rVV10", "program": "our DFT code", "energy_above_hull_meV_per_atom": 210, "magnetic_order": "antiferromagnetic"}, "notes_on_the_results": {"notes": ["The remaining notes are on the crystal's structure and ground state.", "The crystal's relaxation moved far from the starting structure."]}, "run_times": {"this_property": ["Our DFT code, r²SCAN+U+rVV10 single point with Bader charges (10 atoms, 288 k-points, spin-polarised): 49 s on 16 vCPUs (AMD EPYC)."]}}